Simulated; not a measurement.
{"formula": "C6HN2OS4", "space_group": "Fdd2", "property": "band gap", "method": {"name": "HSE06, without phonons or spin–orbit coupling", "program": "dft", "known_error": "In our tests HSE06 and r²SCAN disagreed on which magnets are half-metals, as on Co₂MnSi and Co₂FeSi, and we have no test of one spin's gap against measurement."}, "notes": ["HSE06 exaggerates a metal's splitting of the spins, and can make a half-metal of one that really has no such gap, or no moments.", "The calculation keeps the crystal's symmetry, so it could miss a gap that needs orbitals or charges to order, or atoms to pair.", "The remaining notes are on the crystal's structure and ground state.", "Without a U, r²SCAN+rVV10 can turn an insulating salt or complex with moments into a metal.", "r²SCAN+rVV10 can give a metal moments that are too large, or that the real one lacks, and can choose the wrong order."], "caution": "The crystal's structure or ground state is in some doubt; see the notes after the results.", "values": {"band_gap_eV": 0.0, "gap_of_one_spin_eV": 1.83, "sizes_of_the_largest_moments_within_atomic_spheres_μB": {"N": 0.13}}, "structure": {"cell": {"a": 26.401, "b": 29.541, "c": 3.865}, "sites": [["C", "16b", 0.0337, 0.1853, 0], ["C", "16b", 0.0522, 0.2283, 0.0763], ["C", "16b", 0.0619, 0.1525, 0.8059], ["C", "16b", 0.1006, 0.2392, 0.9602], ["C", "16b", 0.1117, 0.1635, 0.6646], ["C", "16b", 0.1191, 0.4581, 0.0133], ["H", "16b", 0.0301, 0.252, 0.2269], ["O", "16b", 0.1144, 0.3876, 0.7192], ["N", "16b", 0.0407, 0.1122, 0.7537], ["N", "16b", 0.0732, 0.4713, 0.915], ["S", "16b", 0.015, 0.3963, 0.4159], ["S", "16b", 0.0255, 0.3324, 0.6323], ["S", "16b", 0.0569, 0.0218, 0.5219], ["S", "16b", 0.1218, 0.0409, 0.7885]], "relaxed_in": "r²SCAN+rVV10", "starting_structure": "a measured one from the Crystallography Open Database"}, "ground_state": {"method": "r²SCAN+rVV10", "program": "dft", "energy_above_hull_meV_per_atom": 340, "band_gap_eV": 0.0, "magnetic_order": "ferromagnetic", "kind_of_order_is_decided_in_this_method": false}, "notes_on_the_results": {"notes": ["It is a half-metal in HSE06: the minority spin has a gap of 1.83 eV, with the Fermi level about 1.5 eV above the gap's lower edge.", "In r²SCAN+rVV10 it is a half-metal too.", "The remaining notes are on the crystal's structure and ground state.", "Its volume ends 14% smaller than in the measured structure from which it began. The calculation leaves out thermal and zero-point expansion.", "The magnetic order is undecided, since a rougher run with opposed spins, which are slight within the atomic spheres, ended near or below parallel spins and wasn't followed up.", "The ground state's Fermi level lies about 0.4 eV above a gap of about 0.8 eV, with 4 electrons between them for every 56 atoms."]}, "run_times": {"this_property": ["HSE06 single point with band energies (56 atoms, 10 k-points, bands at 7 k-points, spin-polarised): 3.2 min on 32 vCPUs (Intel Xeon)."]}}